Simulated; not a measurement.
{"formula": "Cd2PaPuO8", "space_group": "Cmmm", "property": "electric field gradients and quadrupole couplings", "method": {"name": "r²SCAN", "program": "dft", "known_error": "In our tests on 74 crystals, none a known magnet or with a U, 83 quadrupole couplings lay typically 10% from the measured ones, but small ones can be far off, and in four salts with nearly degenerate d orbitals Fe's Mössbauer splittings were mostly 1.6 to 3 times too large."}, "notes": ["The gradients are for atoms at rest. Vzz is the tensor's principal value of largest size. A coupling is the size of eQVzz/h, for the isotope's tabulated quadrupole moment Q (Stone, IAEA, INDC(NDS)-0833, 2021). A site's number counts its element's sites in the structure's order.", "Spin–orbit coupling is left out, which can move the gradients at and beside Pa and Pu. In our tests it moved some heavy elements' by next to nothing, and Bi's in Bi₂Se₃ by over half.", "The gradients are those of the magnetic state, whose order, uneven filling of the orbitals or slight distortion can give a site a gradient or an asymmetry that the structure's symmetry forbids. Where it makes a site's atoms differ, the largest is given. An NQR line leaves out the hyperfine field of that order, which would split it.", "The remaining notes are on the crystal's structure and ground state.", "Few compounds of Pa have been made, so a missing competing phase is likelier than usual.", "A partly filled 5f shell has several states in r²SCAN, and a calculation can end in one that is up to 0.1 eV per atom above the lowest, with another gap and another ranking of the magnetic orders.", "r²SCAN puts the filled 5f levels of plutonium too high and the empty ones too low, so the real gap may be much wider than r²SCAN's, as it was by 1.5 to 2 eV in our tests of three dioxides.", "With spin–orbit coupling a gap in r²SCAN is usually too narrow, so it needn't be nearer the real one than the gap without.", "r²SCAN can choose the wrong magnetic order, or give one to a crystal that really has none."], "caution": "Some of these results are doubtful; see the notes after them.", "values": {"sites": {"Cd": {"Vzz_1e21_V_per_m2": 3.07, "asymmetry": 0.31}, "Pa": {"Vzz_1e21_V_per_m2": null}, "Pu": {"Vzz_1e21_V_per_m2": null}, "O1": {"Vzz_1e21_V_per_m2": 1.86, "asymmetry": 0.99, "isotope": "17O", "quadrupole_coupling_size_MHz": 1.15, "highest_NQR_line_MHz": 0.304}, "O2": {"Vzz_1e21_V_per_m2": 5.92, "asymmetry": 0.28, "Vzz_axis": "along a (towards a neighbouring Pu)", "isotope": "17O", "quadrupole_coupling_size_MHz": 3.66, "highest_NQR_line_MHz": 1.08}, "O3": {"Vzz_1e21_V_per_m2": -5.32, "asymmetry": 0.81, "Vzz_axis": "along a", "isotope": "17O", "quadrupole_coupling_size_MHz": 3.29, "highest_NQR_line_MHz": 0.899}}}, "structure": {"cell": {"a": 6.889, "b": 7.08, "c": 7.047}, "sites": [["Cd", "4k", 0, 0, 0.2496], ["Pa", "2b", 0.5, 0, 0], ["Pu", "2c", 0.5, 0, 0.5], ["O", "4g", 0.2081, 0, 0], ["O", "4h", 0.2239, 0, 0.5], ["O", "8n", 0, 0.3191, 0.2706]], "relaxed_in": "r²SCAN", "starting_structure": "a calculated one from the Alexandria database"}, "ground_state": {"method": "r²SCAN", "program": "dft", "energy_above_hull_meV_per_atom": 43, "magnetic_order": "antiferromagnetic"}, "notes_on_the_results": {"notes": ["In 10²¹ V/m², Vzz comes out as +72.4 (asymmetry 0.14) at Pa and −82.4 (asymmetry 0.07) at Pu. That isn't given as a value, since the f shell may be partly filled, and this calculation can't be relied on for which of its orbitals are filled.", "By Löwdin's projections, O1's p orbital along the axis of Vzz holds 1.64 electrons, and the two across it 1.63 each on average; O2's p orbital along the axis of Vzz holds 1.48 electrons, and the two across it 1.62 each on average; O3's p orbital along the axis of Vzz holds 1.68 electrons, and the two across it 1.55 each on average. These counts move charge from anions to cations, so they compare only between sites with like neighbours, and to about 0.03 electron. In our tests an imbalance of under 0.2 electron followed the gradient poorly.", "Where the asymmetry is near 1, Vzz's sign and axis say little.", "The remaining notes are on the crystal's structure and ground state.", "The ground state's moments on plutonium are the spins alone, without the orbital moments that spin–orbit coupling brings. The real moments on plutonium, and their order, may be quite different, or they may vanish."]}, "run_times": {"this_property": ["r²SCAN single point with electric field gradients (24 atoms, 128 k-points, spin-polarised): 75 s on 16 vCPUs (Intel Xeon).", "r²SCAN single point (24 atoms, 128 k-points, spin-polarised): 54 s on 16 vCPUs (Intel Xeon).", "Together these used 34 vCPU-minutes."]}}